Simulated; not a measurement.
{"formula": "Tl3Y2AcTe6", "space_group": "C2/m", "property": "electric field gradients and quadrupole couplings", "method": {"name": "r²SCAN+rVV10", "program": "dft", "known_error": "In our tests on 74 crystals, 83 quadrupole couplings of various elements lay typically 10% from the measured ones, and within 25% four times in five, though small ones can be far off."}, "notes": ["The gradients are for atoms at rest. Vzz is the tensor's principal value of largest size. A site's number counts its element's sites in the structure's order.", "Spin–orbit coupling is left out, which can move the gradients at and beside Tl and Te. In our tests it moved some heavy elements' by next to nothing, and Bi's in Bi₂Se₃ by over half.", "We haven't compared a gradient at Tl1, Tl2 and Ac with measurement, so the known error doesn't cover it.", "The remaining notes are on the crystal's structure and ground state.", "Without spin–orbit coupling, a narrow gap in r²SCAN+rVV10 of a compound of Sb, Te, Hg or Tl can be too wide as well as too narrow.", "With spin–orbit coupling a gap in r²SCAN+rVV10 is usually too narrow, so it needn't be nearer the real one than the gap without."], "caution": "Some of these results are doubtful; see the notes after them.", "structure": {"cell": {"a": 7.872, "b": 13.607, "c": 8.474, "beta": 108.01}, "sites": [["Tl", "2a", 0, 0, 0], ["Tl", "4g", 0, 0.3395, 0], ["Y", "4h", 0, 0.1675, 0.5], ["Ac", "2d", 0, 0.5, 0.5], ["Te", "4i", 0.2196, 0, 0.717], ["Te", "8j", 0.2507, 0.3238, 0.723]], "relaxed_in": "r²SCAN+rVV10", "starting_structure": "a calculated one from the Alexandria database"}, "values": {"sites": {"Tl1": {"Vzz_1e21_V_per_m2": -8.06, "asymmetry": 0.13}, "Tl2": {"Vzz_1e21_V_per_m2": 4.38, "asymmetry": 0.8}, "Y": {"Vzz_1e21_V_per_m2": 0.49, "asymmetry": 0.87}, "Ac": {"Vzz_1e21_V_per_m2": 5.21, "asymmetry": 0.53, "Vzz_axis": "at 63° to its shortest bond (to Te)"}, "Te1": {"Vzz_1e21_V_per_m2": -3.4, "asymmetry": 0.78}, "Te2": {"Vzz_1e21_V_per_m2": 3.52, "asymmetry": 0.96}}}, "ground_state": {"method": "r²SCAN+rVV10", "program": "dft", "energy_above_hull_meV_per_atom": 18, "magnetic_order": "none"}, "notes_on_the_results": {"notes": ["Where the asymmetry is near 1, Vzz's sign and axis say little."]}, "run_times": {"this_property": ["r²SCAN+rVV10 single point with electric field gradients (12 atoms, 100 k-points): 19 s on 16 vCPUs (Intel Xeon)."]}}